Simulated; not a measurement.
{"formula": "Na2LiBr3", "space_group": "Immm", "property": "orbital make-up of the electronic states", "method": {"name": "r²SCAN+rVV10, with Löwdin's projections of the states", "program": "our DFT code", "known_error": "In our tests on 61 crystals, our DFT code and VASP agreed within 0.05 eV on a centre and 1 point on a share nine times in ten, but another choice of orbitals often changes a share by 10 to 60% of itself, and typically moves a centre by 0.1 eV, or by 0.3 for an early metal's d and 0.7 for a metal's p."}, "notes": ["Our DFT code projects the states on free atoms' orbitals, made orthogonal by Löwdin's method, and our own script averages over energy, so counts and shares are approximate.", "A shell's centre is the mean energy of the middle 80% of its filled states, over all its element's atoms, and its marks are the means around their 10% and 90% points. Its count includes its share of the bonds, so a formally empty shell has one too.", "Energies are from the valence-band top, and states are counted down to −17 eV. A shell may have gaps between its marks, so its centre is a mean and needn't be a level. Weight in a distant band can pull a mark far out, and the centre too.", "The shares of the highest filled and the lowest empty state are means over any states that are degenerate with them. Those within 0.3 eV can differ, since a flatter band nearby can outweigh that state.", "These states are calculated without spin–orbit coupling, which would split Br 4p.", "The remaining notes are on the crystal's structure and ground state.", "The gap of a halide in r²SCAN+rVV10 is typically 25 to 35% too narrow, by our tests."], "caution": "Some of these results are doubtful; see the notes after them.", "values": {"filled_shells": {"Br 4p": {"electrons_per_atom": 5.7, "centre_eV": -1.06, "lower_mark_eV": -2.1, "upper_mark_eV": -0.3}}, "shares_within_0.3_eV_of_the_valence_band_top_percent": {"Br 4p": 99, "the rest": 1}, "shares_within_0.3_eV_of_the_conduction_band_bottom_percent": {"Br 4p": 3, "the rest": 97}, "shares_of_the_highest_filled_state_percent": {"Br 4p": 100}, "shares_of_the_lowest_empty_state_percent": {"the rest": 100}}, "structure": {"cell": {"a": 4.044, "b": 5.795, "c": 12.223}, "sites": [["Na", "4i", 0, 0, 0.3313], ["Li", "2a", 0, 0, 0], ["Br", "2d", 0.5, 0, 0.5], ["Br", "4j", 0.5, 0, 0.1559]], "relaxed_in": "r²SCAN+rVV10", "starting_structure": "a calculated one from the Alexandria database"}, "ground_state": {"method": "r²SCAN+rVV10", "program": "our DFT code", "energy_above_hull_meV_per_atom": 13, "magnetic_order": "none"}, "notes_on_the_results": {"notes": ["The rest of the states lies in shells that aren't named, such as most elements' outer s, or in no orbital, as between the atoms. At the conduction-band bottom it is so large that the named shells are a poor description. Most metals' empty p shells aren't projected on, so their neighbours' counts and shares take in part of that weight."]}, "run_times": {"this_property": ["Our DFT code, r²SCAN+rVV10 single point with density of states (6 atoms, 7×7×7 k-mesh, 15×15×15 k-mesh for the density of states): 19 s on 16 vCPUs (Intel Xeon)."]}}